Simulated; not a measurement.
{"formula": "HfZr2Ni2Pt2As4", "space_group": "Pm", "property": "electric field gradients and quadrupole couplings", "method": {"name": "r²SCAN", "program": "our DFT code", "known_error": "In our tests on 74 crystals, 83 quadrupole couplings of various elements lay typically 10% from the measured ones, and within 25% four times in five, though small ones can be far off."}, "notes": ["The gradients are for atoms at rest. Vzz is the tensor's principal value of largest size. A coupling is the size of eQVzz/h, for the isotope's tabulated quadrupole moment Q (Stone, IAEA, INDC(NDS)-0833, 2021). A site's number counts its element's sites in the structure's order.", "Spin–orbit coupling is left out, which can move the gradients at and beside Hf and Pt. In our tests it moved some heavy elements' by next to nothing, and Bi's in Bi₂Se₃ by over half."], "caution": "Some of these results are doubtful; see the notes after them.", "values": {"sites": {"Hf": {"Vzz_1e21_V_per_m2": 10.6, "asymmetry": 0.85, "isotope": "177Hf", "quadrupole_coupling_size_MHz": 864, "highest_NQR_line_MHz": 171}, "Zr1": {"Vzz_1e21_V_per_m2": -1.15, "asymmetry": 0.37, "isotope": "91Zr", "quadrupole_coupling_size_MHz": 4.88, "highest_NQR_line_MHz": 1.43}, "Zr2": {"Vzz_1e21_V_per_m2": -3.14, "asymmetry": 0.67, "isotope": "91Zr", "quadrupole_coupling_size_MHz": 13.4, "highest_NQR_line_MHz": 3.73}, "Ni1": {"Vzz_1e21_V_per_m2": 3.41, "asymmetry": 0.12, "isotope": "61Ni", "quadrupole_coupling_size_MHz": 13.3, "highest_NQR_line_MHz": 6.69}, "Ni2": {"Vzz_1e21_V_per_m2": -2.2, "asymmetry": 0.6, "isotope": "61Ni", "quadrupole_coupling_size_MHz": 8.62, "highest_NQR_line_MHz": 4.56}, "Pt1": {"Vzz_1e21_V_per_m2": null}, "Pt2": {"Vzz_1e21_V_per_m2": null}, "As1": {"Vzz_1e21_V_per_m2": 16.7, "asymmetry": 0.09, "Vzz_axis": "at 60° to its shortest bond (to Ni)", "isotope": "75As", "quadrupole_coupling_size_MHz": 126, "highest_NQR_line_MHz": 62.9}, "As2": {"Vzz_1e21_V_per_m2": 10.2, "asymmetry": 0.53, "Vzz_axis": "towards a neighbouring Ni", "isotope": "75As", "quadrupole_coupling_size_MHz": 76.8, "highest_NQR_line_MHz": 40.2}, "As3": {"Vzz_1e21_V_per_m2": 0.97, "asymmetry": 0.61, "Vzz_axis": "along b", "isotope": "75As", "quadrupole_coupling_size_MHz": 7.29, "highest_NQR_line_MHz": 3.86}, "As4": {"Vzz_1e21_V_per_m2": 11.8, "asymmetry": 0.9, "Vzz_axis": "at 54° to its shortest bond (to Ni)", "isotope": "75As", "quadrupole_coupling_size_MHz": 88.9, "highest_NQR_line_MHz": 50.1}}}, "structure": {"cell": {"a": 6.555, "b": 3.877, "c": 7.427, "beta": 90.03}, "sites": [["Hf", "1a", 0, 0, 0], ["Zr", "1b", 0.0676, 0.5, 0.6265], ["Zr", "1b", 0.5521, 0.5, 0.4977], ["Ni", "1a", 0.9178, 0, 0.3626], ["Ni", "1b", 0.1565, 0.5, 0.2568], ["Pt", "1a", 0.3551, 0, 0.7522], ["Pt", "1b", 0.6995, 0.5, 0.8898], ["As", "1a", 0.2797, 0, 0.4005], ["As", "1a", 0.7782, 0, 0.6644], ["As", "1b", 0.3059, 0.5, 0.9671], ["As", "1b", 0.787, 0.5, 0.2112]], "relaxed_in": "r²SCAN", "starting_structure": "a calculated one from the Open Quantum Materials Database"}, "ground_state": {"method": "r²SCAN", "program": "our DFT code", "energy_above_hull_meV_per_atom": 90, "magnetic_order": "none"}, "notes_on_the_results": {"notes": ["In 10²¹ V/m², Vzz comes out as +14.3 (asymmetry 0.22) at Pt1 and −11.9 (asymmetry 0.94) at Pt2. That isn't given as a value, since it's what is left of large parts that cancel, on which our codes have disagreed.", "By Löwdin's projections, As1's p orbital along the axis of Vzz holds 1.16 electrons, and the two across it 1.33 each on average; As2's p orbital along the axis of Vzz holds 1.25 electrons, and the two across it 1.30 each on average; As4's p orbital along the axis of Vzz holds 1.19 electrons, and the two across it 1.31 each on average. These counts move charge from anions to cations, so they compare only between sites with like neighbours, and to about 0.03 electron. In our tests an imbalance of under 0.2 electron followed the gradient poorly.", "The gradient at Ni1 and Ni2 is less sure than the known error says. In our repeats of gradients over 0.3 × 10²¹ V/m² that passed our other checks, our DFT code's and VASP's sizes differed by over a quarter at 17 of 48 sites of Ni and 12 of 44 of Ir, against 4% of all others.", "At Hf, Zr1, Zr2, Ni1 and Ni2, a coarser mesh of k-points may change the gradient by up to a quarter, or by 0.04 × 10²¹ V/m² where it is small.", "Where the asymmetry is near 1, Vzz's sign and axis say little."]}, "run_times": {"this_property": ["Our DFT code, r²SCAN single point with electric field gradients, 2 runs (11 atoms): 29 s (448 k-points) and 49 s (960 k-points) on 16 vCPUs (AMD EPYC).", "Our DFT code, r²SCAN single point (11 atoms, 448 k-points): 41 s on 16 vCPUs (AMD EPYC).", "Together these used 32 vCPU-minutes."]}}